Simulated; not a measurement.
{"formula": "Rh2Zn13", "space_group": "P-1", "property": "electric field gradients and quadrupole couplings", "method": {"name": "r²SCAN", "program": "dft", "known_error": "In our tests on 74 crystals, 83 quadrupole couplings of various elements lay typically 10% from the measured ones, and within 25% four times in five, though small ones can be far off."}, "notes": ["The gradients are for atoms at rest. Vzz is the tensor's principal value of largest size. A coupling is the size of eQVzz/h, for the isotope's tabulated quadrupole moment Q (Stone, IAEA, INDC(NDS)-0833, 2021). A site's number counts its element's sites in the structure's order."], "caution": "Some of these results are doubtful; see the notes after them.", "structure": {"cell": {"a": 5.119, "b": 6.483, "c": 6.774, "alpha": 93.2, "beta": 106.85, "gamma": 98.59}, "sites": [["Rh", "2i", 0.2765, 0.1412, 0.3748], ["Zn", "1a", 0, 0, 0], ["Zn", "2i", 0.0364, 0.6047, 0.8504], ["Zn", "2i", 0.0792, 0.2319, 0.7011], ["Zn", "2i", 0.2569, 0.8983, 0.675], ["Zn", "2i", 0.2763, 0.5299, 0.5257], ["Zn", "2i", 0.3839, 0.7616, 0.2345], ["Zn", "2i", 0.424, 0.3261, 0.0791]], "relaxed_in": "r²SCAN", "starting_structure": "a calculated one from the Alexandria database"}, "values": {"sites": {"Rh": {"Vzz_1e21_V_per_m2": -1.49, "asymmetry": 0.65}, "Zn1": {"Vzz_1e21_V_per_m2": -9.76, "asymmetry": 0.5, "Vzz_axis": "towards a neighbouring Rh", "isotope": "67Zn", "quadrupole_coupling_size_MHz": 28.8, "highest_NQR_line_MHz": 8.27}, "Zn2": {"Vzz_1e21_V_per_m2": -2.52, "asymmetry": 0.59, "Vzz_axis": "towards a neighbouring Rh", "isotope": "67Zn", "quadrupole_coupling_size_MHz": 7.44, "highest_NQR_line_MHz": 2.1}, "Zn3": {"Vzz_1e21_V_per_m2": 2.48, "asymmetry": 0.35, "Vzz_axis": "towards a neighbouring Zn", "isotope": "67Zn", "quadrupole_coupling_size_MHz": 7.32, "highest_NQR_line_MHz": 2.15}, "Zn4": {"Vzz_1e21_V_per_m2": 6.47, "asymmetry": 0.72, "Vzz_axis": "at 69° to its shortest bond (to Zn)", "isotope": "67Zn", "quadrupole_coupling_size_MHz": 19.1, "highest_NQR_line_MHz": 5.29}, "Zn5": {"Vzz_1e21_V_per_m2": -3.94, "asymmetry": 0.39, "Vzz_axis": "at 89° to its shortest bond (to Zn)", "isotope": "67Zn", "quadrupole_coupling_size_MHz": 11.6, "highest_NQR_line_MHz": 3.39}, "Zn6": {"Vzz_1e21_V_per_m2": 3.38, "asymmetry": 0.61, "Vzz_axis": "at 84° to its shortest bond (to Zn)", "isotope": "67Zn", "quadrupole_coupling_size_MHz": 9.97, "highest_NQR_line_MHz": 2.82}, "Zn7": {"Vzz_1e21_V_per_m2": -5.43, "asymmetry": 0.76, "Vzz_axis": "towards a neighbouring Rh", "isotope": "67Zn", "quadrupole_coupling_size_MHz": 16.0, "highest_NQR_line_MHz": 4.41}}}, "ground_state": {"method": "r²SCAN", "program": "dft", "energy_above_hull_meV_per_atom": 46, "magnetic_order": "none"}, "notes_on_the_results": {"notes": ["At Rh, a coarser mesh of k-points may change the gradient by up to a quarter, or by 0.04 × 10²¹ V/m² where it is small."]}, "run_times": {"this_property": ["r²SCAN single point with electric field gradients, 2 runs (15 atoms): 32 s (480 k-points) and 79 s (1,053 k-points) on 16 vCPUs (AMD EPYC)."]}}